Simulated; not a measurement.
{"material": "amorphous SiO₂/largely crystalline HfO₂ with an oxide layer of 75% Li and 25% Na", "family": "dipole layers between amorphous silica and largely crystalline hafnia", "design": {"dopant": "Li", "codopant": "Na", "share": 25}, "added_cations_1e14_per_cm2": {"Li": 5.44, "Na": 1.81}, "method": "Learned potentials made this structure. NEP89 quenched the two films, and PET-MAD relaxed them, and then, with every mass set to 25 u, melted the middle of the stack at 5000 K, held it at 3200 K for 4.5 ps, cooled it to 1400 K in 9 ps and then to 100 K, and relaxed it. r²SCAN at 500 eV (PAW, Γ point, dipole correction) then relaxed it for up to 12 steps, towards 0.12 eV/Å. Atoms tagged 0 stayed where the potentials put them, and those tagged 2 moved as one body. The undoped stacks' and crystalline oxides' values were calculated beforehand in the DFT code, with the same PAW files. A threshold shift is the vacuum step of a blank, which is the same stack with a layer of HfO₂, less this stack's.", "check_against_measurements": "This method missed its check: for six elements, differences between mean shifts were 0.32 V off, where 0.25 was allowed and predicting no change gives 0.44. That supports a large change's direction, and not its size. The other quantities are unchecked. No measured shift was compared for Li. No measured shift was compared for Na.", "limits": "There is no silicon channel, gate metal or fixed charge, and the layer was put at the interface by hand. The potentials have no explicit long-range electrostatics. PET-MAD's energies favour large dipoles more than r²SCAN's do, so it probably exaggerates differences between layers. The slab's free faces can set its gap. The melt's height is fixed by an assumed volume for each oxide, which the added thickness mostly repeats.", "note": "This is one small glass. Its step scatters from glass to glass by 0.6 to 1.2 V, depending on the layer, so only the mean of many is a prediction. A state's shares are as the DFT code divides it among the atoms, and another division would give other shares.", "zero_of_the_shifts": "The blank only adds HfO₂ to HfO₂, which should shift nothing, yet its vacuum step lies 0.26 ± 0.05 V from that of the stack with no layer, for an unknown cause. So the zero of these shifts is unsure by about that much, and those from the blank were mostly more negative than the measured ones.", "threshold_shift_of_all_cells_V": {"mean": -1.028, "standard_error": 0.078, "cells": 127, "mean_from_the_stack_with_no_layer": -0.762}, "r2SCAN": {"vacuum_step_hafnia_less_silica_eV": -1.613, "slab_gap_eV": 3.293, "highest_filled_state_shares": {"Si": 0.04, "O": 0.94, "Hf": 0.01, "Li": 0.01, "Na": 0.0}, "lowest_empty_state_shares": {"Si": 0.0, "O": 0.39, "Hf": 0.61, "Li": 0.0, "Na": 0.0}, "threshold_shift_V": -0.219, "largest_force_left_eV_per_angstrom": 0.093, "dopants": {"Li": {"effective_coordination_number": 2.64, "oxygen_bond_angstrom": 1.904, "share_of_its_oxygens_on_Si": 0.69, "share_of_its_oxygens_on_Hf": 0.46}, "Na": {"effective_coordination_number": 4.47, "oxygen_bond_angstrom": 2.446, "share_of_its_oxygens_on_Si": 1.0, "share_of_its_oxygens_on_Hf": 0.2}}, "Si_O_Si_bridges": 42, "oxygens_on_one_Si": 12, "O_O_bonds": 0}, "structure_from_the_learned_potentials": {"cell_angstrom": [10.5, 10.5, 28.0], "elements": "Si O O O O Si O Si O O O O O O O O Si O O O O Si Si O Si Si Si Si O O O O O O O O O Si O O O Si Si O O O Si O Si Si Si Si O O Si O O O O O O O Si Si O O Si Si O Si O O Hf O O O Hf O O Hf O Hf Hf Hf O O O Hf Hf Hf O O O O O O O O O O O Hf O Hf Hf O O O Hf Hf O Hf O Hf O O O O O Hf Hf O O O O O Hf O O O O Hf Hf O Hf O O O O O O O Hf Hf Li Na O Li Li Li Na Li O O O Li", "tags": "111110011001101000000000011101110111111111001001100110110110101100000001212111111121211212121212122122221121111111212222212221112212211122221222111111111111", "positions_angstrom": [[1.165, 0.078, 11.72], [7.725, 3.807, 11.054], [8.702, 1.295, 11.27], [2.571, 8.243, 10.933], [4.06, 0.032, 10.465], [8.188, 0.898, 6.909], [1.486, 5.811, 5.26], [4.017, 10.293, 12.093], [1.78, 6.301, 12.394], [5.612, 6.841, 7.257], [10.018, 4.666, 8.52], [0.11, 4.041, 11.245], [5.194, 3.822, 11.032], [2.063, 1.444, 7.88], [8.744, 9.191, 10.466], [3.98, 1.221, 5.932], [5.26, 0.381, 6.502], [0.76, 6.857, 7.576], [5.217, 0.581, 8.103], [10.128, 4.132, 6.013], [8.543, 2.496, 7.236], [6.962, 6.324, 8.055], [1.515, 7.2, 6.169], [6.756, 0.891, 6.097], [4.861, 9.972, 9.211], [2.37, 6.725, 10.878], [0.974, 2.803, 10.718], [8.054, 2.576, 12.08], [9.312, 0.175, 5.935], [2.076, 9.724, 15.553], [6.477, 6.08, 11.943], [3.657, 5.763, 10.605], [3.102, 7.544, 6.383], [10.301, 9.908, 12.301], [6.795, 2.132, 12.905], [2.438, 10.178, 12.601], [6.249, 9.352, 9.835], [2.996, 0.623, 15.519], [1.297, 10.322, 10.131], [0.302, 2.022, 9.446], [6.526, 5.498, 9.37], [3.648, 4.258, 11.172], [1.259, 4.335, 5.974], [4.125, 8.691, 8.518], [1.271, 6.034, 9.861], [7.865, 5.227, 7.19], [2.407, 1.551, 6.25], [7.608, 9.924, 12.78], [10.032, 4.44, 12.744], [0.943, 5.465, 8.397], [9.067, 4.085, 7.269], [7.729, 9.163, 9.203], [9.172, 3.116, 13.159], [0.387, 9.993, 7.799], [8.762, 10.242, 11.765], [3.141, 0.715, 17.237], [1.448, 0.438, 5.554], [9.335, 5.83, 12.859], [2.521, 3.319, 10.462], [7.754, 7.709, 8.488], [1.062, 1.708, 11.943], [8.077, 10.421, 8.254], [6.504, 4.893, 10.892], [2.171, 5.188, 13.513], [0.643, 8.482, 5.617], [5.111, 9.277, 6.178], [0.287, 9.986, 6.176], [4.492, 8.036, 7.061], [2.027, 2.975, 5.516], [0.948, 0.635, 8.801], [1.867, 4.512, 7.477], [3.337, 4.253, 17.001], [8.477, 9.542, 21.201], [8.266, 4.202, 17.115], [4.596, 9.536, 22.687], [6.396, 0.367, 17.904], [10.034, 0.89, 18.626], [6.772, 1.75, 15.415], [8.902, 0.75, 16.967], [2.301, 5.919, 16.854], [8.904, 7.837, 16.931], [4.824, 7.507, 18.617], [0.643, 0.781, 22.298], [6.153, 0.429, 13.959], [7.362, 0.794, 20.918], [8.973, 6.1, 19.0], [8.742, 9.525, 19.068], [5.894, 0.788, 22.312], [7.501, 6.217, 17.058], [3.234, 6.027, 21.207], [3.794, 9.44, 19.004], [1.788, 9.529, 22.726], [5.867, 5.692, 18.241], [4.597, 6.03, 22.689], [3.684, 7.639, 16.979], [1.789, 6.026, 22.726], [1.212, 7.511, 17.666], [7.042, 6.042, 22.74], [1.792, 2.527, 22.725], [0.609, 5.012, 17.269], [4.647, 4.286, 20.724], [0.645, 7.779, 22.303], [4.643, 0.784, 20.726], [0.644, 4.279, 22.302], [2.353, 9.199, 17.435], [2.205, 1.926, 15.135], [4.6, 2.538, 22.681], [3.361, 4.28, 12.814], [7.41, 2.25, 17.107], [9.988, 7.927, 18.603], [2.509, 6.003, 14.855], [4.626, 0.95, 18.588], [3.374, 6.017, 19.062], [9.828, 4.156, 18.475], [9.89, 0.793, 20.714], [3.444, 2.526, 19.182], [9.894, 7.787, 20.719], [4.647, 7.778, 20.729], [9.847, 9.542, 22.672], [5.893, 4.289, 22.314], [8.48, 6.042, 21.207], [4.894, 9.118, 12.776], [7.365, 7.79, 20.921], [7.043, 2.54, 22.734], [7.039, 9.54, 22.731], [0.766, 9.79, 18.538], [4.472, 4.222, 18.585], [6.515, 8.044, 17.796], [2.116, 0.779, 20.91], [9.848, 6.037, 22.68], [8.602, 2.453, 19.081], [8.478, 2.543, 21.203], [3.233, 9.53, 21.209], [4.574, 1.15, 12.718], [7.639, 9.547, 16.978], [4.469, 0.209, 15.119], [9.891, 4.29, 20.718], [2.12, 7.777, 20.917], [7.364, 4.296, 20.923], [2.116, 4.278, 20.912], [0.553, 2.508, 18.217], [9.85, 2.538, 22.674], [5.896, 7.786, 22.316], [3.232, 2.53, 21.204], [5.901, 7.904, 11.737], [10.0, 7.332, 11.374], [0.867, 4.244, 13.734], [2.02, 2.738, 16.918], [1.026, 2.323, 13.859], [7.592, 6.018, 13.516], [2.651, 8.243, 13.729], [5.907, 7.9, 14.857], [6.874, 6.352, 15.305], [6.857, 9.427, 15.252], [5.72, 2.74, 18.089], [5.114, 2.865, 12.806]]}, "structure_after_r2SCAN": {"cell_angstrom": [10.5, 10.5, 28.0], "elements": "Si O O O O Si O Si O O O O O O O O Si O O O O Si Si O Si Si Si Si O O O O O O O O O Si O O O Si Si O O O Si O Si Si Si Si O O Si O O O O O O O Si Si O O Si Si O Si O O Hf O O O Hf O O Hf O Hf Hf Hf O O O Hf Hf Hf O O O O O O O O O O O Hf O Hf Hf O O O Hf Hf O Hf O Hf O O O O O Hf Hf O O O O O Hf O O O O Hf Hf O Hf O O O O O O O Hf Hf Li Na O Li Li Li Na Li O O O Li", "tags": "111110011001101000000000011101110111111111001001100110110110101100000001212111111121211212121212122122221121111111212222212221112212211122221222111111111111", "positions_angstrom": [[1.225, -0.023, 11.698], [7.73, 3.642, 11.042], [8.72, 1.17, 11.284], [2.564, 8.116, 10.999], [4.056, -0.006, 10.478], [8.188, 0.898, 6.909], [1.486, 5.811, 5.26], [4.057, 10.128, 12.086], [1.874, 6.109, 12.444], [5.612, 6.841, 7.257], [10.018, 4.666, 8.52], [0.156, 3.955, 11.266], [5.216, 3.665, 10.908], [2.063, 1.444, 7.88], [8.755, 9.118, 10.456], [3.98, 1.221, 5.932], [5.26, 0.381, 6.502], [0.76, 6.857, 7.576], [5.217, 0.581, 8.103], [10.128, 4.132, 6.013], [8.543, 2.496, 7.236], [6.962, 6.324, 8.055], [1.515, 7.2, 6.169], [6.756, 0.891, 6.097], [4.861, 9.972, 9.211], [2.391, 6.597, 10.917], [0.997, 2.712, 10.724], [8.064, 2.434, 12.104], [9.312, 0.175, 5.935], [2.19, 9.222, 15.61], [6.465, 5.841, 12.004], [3.684, 5.649, 10.612], [3.102, 7.544, 6.383], [10.365, 9.797, 12.271], [6.84, 1.968, 12.971], [2.478, 10.075, 12.607], [6.256, 9.362, 9.822], [3.062, 0.151, 15.59], [1.352, 10.288, 10.099], [0.267, 1.978, 9.461], [6.569, 5.48, 9.392], [3.682, 4.114, 11.107], [1.259, 4.335, 5.974], [4.125, 8.691, 8.518], [1.285, 5.968, 9.88], [7.865, 5.227, 7.19], [2.407, 1.551, 6.25], [7.717, 9.764, 12.839], [10.099, 4.284, 12.782], [0.943, 5.465, 8.397], [9.067, 4.085, 7.269], [7.732, 9.161, 9.199], [9.188, 2.994, 13.158], [0.387, 9.993, 7.799], [8.818, 10.124, 11.777], [3.294, 0.155, 17.295], [1.448, 0.438, 5.554], [9.424, 5.683, 12.928], [2.531, 3.213, 10.397], [7.754, 7.709, 8.488], [1.113, 1.611, 11.94], [8.077, 10.421, 8.254], [6.526, 4.739, 10.86], [2.262, 4.946, 13.513], [0.643, 8.482, 5.617], [5.111, 9.277, 6.178], [0.287, 9.986, 6.176], [4.492, 8.036, 7.061], [2.027, 2.975, 5.516], [0.948, 0.635, 8.801], [1.867, 4.512, 7.477], [3.517, 3.725, 17.021], [8.64, 8.952, 21.261], [8.414, 3.644, 17.194], [4.759, 8.945, 22.747], [6.517, -0.196, 17.925], [10.151, 0.303, 18.676], [6.878, 1.361, 15.485], [9.004, 0.183, 17.019], [2.453, 5.381, 16.901], [9.028, 7.279, 16.974], [4.964, 6.937, 18.672], [0.805, 0.19, 22.358], [6.222, 0.16, 13.989], [7.525, 0.203, 20.978], [9.123, 5.527, 19.06], [8.872, 8.949, 19.128], [6.056, 0.198, 22.371], [7.634, 5.66, 17.114], [3.397, 5.436, 21.267], [3.913, 8.867, 19.069], [1.95, 8.938, 22.785], [6.007, 5.131, 18.306], [4.759, 5.439, 22.749], [3.824, 7.094, 17.045], [1.951, 5.435, 22.786], [1.342, 6.951, 17.706], [7.204, 5.451, 22.799], [1.954, 1.936, 22.785], [0.793, 4.412, 17.345], [4.809, 3.695, 20.784], [0.807, 7.188, 22.362], [4.805, 0.193, 20.786], [0.806, 3.688, 22.361], [2.487, 8.643, 17.478], [2.215, 1.443, 15.277], [4.762, 1.947, 22.74], [3.426, 4.055, 12.754], [7.542, 1.705, 17.202], [10.113, 7.368, 18.644], [2.654, 5.627, 14.906], [4.765, 0.382, 18.654], [3.514, 5.44, 19.12], [9.977, 3.588, 18.536], [10.052, 0.202, 20.774], [3.577, 1.959, 19.236], [10.056, 7.196, 20.778], [4.809, 7.187, 20.789], [10.009, 8.951, 22.732], [6.056, 3.698, 22.373], [8.642, 5.451, 21.267], [4.908, 8.89, 12.665], [7.527, 7.199, 20.981], [7.205, 1.949, 22.793], [7.202, 8.949, 22.79], [0.889, 9.216, 18.573], [4.609, 3.652, 18.633], [6.639, 7.492, 17.832], [2.278, 0.188, 20.97], [10.01, 5.446, 22.74], [8.738, 1.875, 19.148], [8.64, 1.952, 21.262], [3.395, 8.939, 21.268], [4.669, 0.929, 12.777], [7.74, 8.991, 16.963], [4.522, -0.183, 15.09], [10.054, 3.7, 20.778], [2.283, 7.186, 20.977], [7.527, 3.704, 20.983], [2.279, 3.687, 20.972], [0.677, 1.922, 18.317], [10.013, 1.948, 22.734], [6.058, 7.195, 22.376], [3.395, 1.939, 21.263], [5.762, 7.584, 11.664], [9.984, 7.193, 11.384], [0.948, 4.011, 13.739], [2.115, 2.257, 17.034], [1.227, 2.074, 13.914], [7.652, 5.672, 13.536], [2.709, 8.038, 13.658], [6.05, 7.415, 14.883], [6.997, 5.849, 15.373], [6.902, 9.012, 15.262], [5.874, 2.165, 18.218], [5.164, 2.642, 12.732]]}, "run_times": ["melt and quench of 2 cells with the learned potential PET-MAD, 64 runs (156 atoms): 2,222 to 4,991 s each on 4 vCPUs (AMD EPYC, Intel Xeon).", "r²SCAN relaxation, 127 runs (156 atoms): 95 to 758 s each on 16 vCPUs (AMD EPYC, Intel Xeon).", "HSE06 single point, 4 runs (156 atoms): 324 to 595 s each on 16 vCPUs (AMD EPYC, Intel Xeon)."]}